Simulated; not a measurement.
{"formula": "HfSi2", "space_group": "Cmcm", "property": "phonon spectrum", "method": {"name": "harmonic phonons by finite displacements in r²SCAN", "program": "The DFT code for the forces and phonopy 4.13 for the interpolation, with our own scripts for the force constants and sums", "known_error": "In our tests on crystals that r²SCAN makes metals without moments, the entropy at 298 K was typically 2% from the measured one and at worst 13% too low (13 crystals), the highest optical frequency at Γ, without any longitudinal shift, typically 4% and at worst 14% (14), and the zone's boundary wasn't tested."}, "notes": ["The force constants are from frozen waves at 6 distinct wavevectors, on a superlattice that is at least 7 Å across.", "The electrons are smeared by 0.15 eV, which weakens any anomaly that comes from the Fermi surface.", "On a superlattice under 10 Å across the displacements may be off by 5% or more, since it has few of the long waves on which they rest.", "The sums over the modes are given whether or not the crystal survives to each temperature, and leave out anharmonicity, thermal expansion and the electrons' part.", "The k-points can move a metal's low modes far: in our tests a denser mesh raised one by half in one metal, and made a large imaginary one real in another.", "An instability that the Fermi surface causes between the calculated wavevectors could be missed, as could a weak one to a uniform strain.", "The Debye temperature is that of a Debye spectrum with the same mean frequency, and can lie far from the usual one, which rests on the sound waves.", "The dispersion's lines are in the reciprocal axes of the conventional cell, and run from Γ up to the wave that doubles the primitive cell. A point with * is interpolated, which is least sure for the lowest branches, and can make a real mode imaginary. On a superlattice under 10 Å across, a low mode with * can be off by half or more, as one was in our test of HfVGe.", "Wavevectors q are in the reciprocal axes of the conventional cell. After ≡ comes the shortest equivalent one.", "The values leave out spin–orbit coupling."], "structure": {"cell": {"a": 3.655, "b": 14.589, "c": 3.642}, "sites": [["Hf", "4c", 0, 0.1058, 0.25], ["Si", "4c", 0, 0.4469, 0.25], ["Si", "4c", 0, 0.7498, 0.25]], "relaxed_in": "r²SCAN", "starting_structure": "a measured one from the Crystallography Open Database"}, "values": {"has_imaginary_modes": false, "highest_frequency_cm-1": 460, "optical_frequencies_at_gamma_cm-1": [112, 115, 155, 190, 194, 206, 279, 290, 306, 311, 317, 327, 331, 340, 454], "frequencies_at_zone_boundary_cm-1": {"q = (1, 0, 0) ≡ (0, 1, 0)": [75, 77, 78, 81, 94, 115, 192, 193, 224, 274, 289, 306, 307, 316, 327, 333, 344, 456], "q = (1/2, 1/2, 0)": [106, 123, 129, 138, 144, 155, 194, 276, 277, 300, 300, 306, 313, 318, 341, 342, 350, 445], "q = (1, 0, 1/2) ≡ (0, 1, 1/2)": [118, 118, 144, 144, 153, 153, 212, 212, 270, 270, 311, 311, 312, 312, 320, 320, 444, 444], "q = (1/2, 1/2, 1/2)": [122, 122, 136, 136, 141, 141, 208, 208, 220, 220, 297, 297, 339, 339, 350, 350, 434, 434], "q = (0, 0, 1/2)": [127, 127, 145, 145, 146, 146, 216, 216, 275, 275, 307, 307, 315, 315, 317, 317, 442, 442]}, "dispersion_cm-1": {"(ζ, 0, 0)": {"ζ = 0": [0, 0, 0, 112, 115, 155, 190, 194, 206, 279, 290, 306, 311, 317, 327, 331, 340, 454], "ζ = 1/4*": [78, 90, 109, 121, 132, 144, 197, 231, 250, 292, 301, 304, 308, 312, 336, 340, 341, 449], "ζ = 1/2*": [106, 119, 134, 138, 144, 154, 194, 276, 277, 299, 300, 307, 314, 317, 339, 344, 350, 445], "ζ = 3/4*": [82, 94, 110, 113, 137, 140, 208, 229, 250, 289, 298, 307, 308, 310, 332, 342, 344, 450], "ζ = 1": [75, 77, 78, 81, 94, 115, 192, 193, 224, 274, 289, 306, 307, 316, 327, 333, 344, 456]}, "(0, ζ, 0)": {"ζ = 0": [0, 0, 0, 112, 115, 155, 190, 194, 206, 279, 290, 306, 311, 317, 327, 331, 340, 454], "ζ = 1/4*": [20, 22, 28, 110, 113, 151, 191, 194, 209, 278, 290, 306, 311, 317, 327, 331, 341, 454], "ζ = 1/2*": [40, 42, 55, 103, 105, 140, 191, 193, 216, 276, 290, 305, 310, 317, 327, 332, 342, 455], "ζ = 3/4*": [59, 62, 79, 91, 94, 126, 192, 193, 222, 274, 289, 305, 308, 317, 327, 332, 344, 455], "ζ = 1": [75, 77, 78, 81, 94, 115, 192, 193, 224, 274, 289, 306, 307, 316, 327, 333, 344, 456]}, "(0, 0, ζ)": {"ζ = 0": [0, 0, 0, 112, 115, 155, 190, 194, 206, 279, 290, 306, 311, 317, 327, 331, 340, 454], "ζ = 1/8*": [41, 46, 67, 113, 122, 153, 202, 206, 212, 281, 296, 297, 307, 311, 325, 328, 359, 456], "ζ = 1/4*": [79, 89, 117, 117, 137, 148, 205, 229, 250, 269, 285, 307, 307, 315, 321, 322, 389, 458], "ζ = 3/8*": [109, 123, 129, 139, 146, 148, 208, 238, 257, 284, 289, 309, 309, 316, 317, 322, 418, 455], "ζ = 1/2": [127, 127, 145, 145, 146, 146, 216, 216, 275, 275, 307, 307, 315, 315, 317, 317, 442, 442]}}, "density_of_states": {"bin_width_cm-1": 25, "percent_of_modes": [0, 0, 1, 3, 11, 16, 2, 3, 7, 5, 5, 7, 17, 13, 2, 1, 1, 3, 3]}, "mean_frequency_cm-1": 246, "mean_frequency_by_element_cm-1": {"Hf": 138, "Si": 301}, "debye_temperature_of_the_mean_frequency_K": 473, "widest_gap_cm-1": 26, "branch_groups": [{"branches": 6, "range_cm-1": [0, 157], "kinetic_energy_percent": {"Hf": 91}}, {"branches": 12, "range_cm-1": [183, 460], "kinetic_energy_percent": {"Si": 96}}], "zero_point_energy_meV_per_atom": 45.8, "vibrational_free_energy_meV_per_atom": {"50 K": 46, "100 K": 44, "200 K": 32, "298 K": 10, "600 K": -95, "1000 K": -294}, "vibrational_entropy_J_per_K_mol_atoms": {"50 K": 1.4, "100 K": 6.2, "200 K": 16.7, "298 K": 24.9, "600 K": 41.1, "1000 K": 53.6}, "isochoric_heat_capacity_J_per_K_mol_atoms": {"50 K": 3.7, "100 K": 10.8, "200 K": 19.0, "298 K": 21.9, "600 K": 24.1, "1000 K": 24.6}, "isochoric_specific_heat_at_298_K_J_per_g_K": 0.28, "mean_on_site_force_constant_N_per_m": {"Hf": 227, "Si": 159}, "rms_displacement_along_one_axis_at_298_K_Å": {"Hf": 0.055, "Si": 0.068}, "rms_displacement_along_one_axis_at_0_K_Å": {"Hf": 0.028, "Si": 0.047}, "rms_displacement_by_axis_at_298_K_Å": {"Hf": {"a": 0.054, "b": 0.057, "c": 0.055}, "Si": {"a": 0.067, "b": 0.075, "c": 0.064}}}, "measured": ["Measured: heat capacity 66.53 J/(mol K) (298.15 K)."], "ground_state": {"method": "r²SCAN", "program": "dft", "energy_above_hull_meV_per_atom": 10, "magnetic_order": "none"}, "notes_on_the_results": {"notes": ["The zone's boundary is listed only where a wave doubles the cell. The softest mode there has 83% of its kinetic energy on Hf and 17% on Si, and moves the atoms mostly along c."]}, "run_times": {"this_property": ["r²SCAN single point (6 atoms, 1,024 k-points): 19 s on 4 vCPUs (AMD EPYC).", "r²SCAN single point, 26 runs: from 17 s (6 atoms, 1,024 k-points) to 47 s (12 atoms, 512 k-points) on 16 vCPUs (AMD EPYC), summing to 12 min.", "phonopy, phonon spectrum and thermal properties from given force constants (6 atoms): 1 s on 4 vCPUs (Intel Xeon).", "phonopy, phonon density of states from given force constants (6 atoms): 1 s on 4 vCPUs (Intel Xeon).", "phonopy, phonon dispersion from given force constants (6 atoms): 1 s on 4 vCPUs (Intel Xeon).", "Together these used 3.3 vCPU-hours."]}}